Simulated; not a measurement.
{"formula": "Rb3NaTiO4", "space_group": "P2_1/c", "property": "surface energy and band edges", "of": {"face": "(1 0 0)", "termination": "Rb, with O at 0.75 Å beneath it as cut"}, "method": {"name": "r²SCAN on a slab, with HSE06 for the band edges that are marked so", "program": "dft", "known_error": "In our tests on ten faces, ionisation energies were on average 0.4 eV off in HSE06 and 0.8 in r²SCAN, and up to 1.1 and 1.7 too low (MgO), and seven faces' affinities 0.3 and 0.4 eV off on average, and up to 0.9 and 1.2; the surface energy is untested."}, "notes": ["The band edges are the crystal's own, and leave out the face's states in the gap.", "The cut breaks 17.3 Rb–O (2.91 to 3.58 Å) and 5.8 Na–O (2.40 Å) bonds per nm², besides 5.8 Rb–O (3.62 Å) contacts, for the two new faces together.", "The slab is bare and stoichiometric. A learned potential (PET-OMat) chose its cut and starting positions, from which r²SCAN relaxed it, with its middle held. A reconstruction may have been missed.", "The remaining notes are on the crystal's structure and ground state.", "In a wide-gap oxide of Ti, V, Nb, Ta, Mo or W, the gap in r²SCAN is typically 0 to 15% below the measured edge of absorption, by our tests."], "values": {"surface_energy_J_per_m2": 0.34, "ionisation_energy_eV": 3.4, "electron_affinity_eV": -0.6, "ionisation_energy_hse06_eV": 4.1, "electron_affinity_hse06_eV": -0.77, "filled_surface_states_above_valence_top_eV": 0.1, "tensile_surface_stress_averaged_over_directions_N_per_m": 0.4, "outer_atoms_move_out_from_slab_middle_A": {"Rb": -0.02}}, "structure": {"cell": {"a": 10.734, "b": 6.391, "c": 10.872, "beta": 112.67}, "sites": [["Rb", "4e", 0.0359, 0.1552, 0.168], ["Rb", "4e", 0.3187, 0.6227, 0.8921], ["Rb", "4e", 0.4587, 0.1188, 0.8121], ["Na", "4e", 0.1273, 0.6114, 0.1079], ["Ti", "4e", 0.241, 0.137, 0.9846], ["O", "4e", 0.1117, 0.1596, 0.4601], ["O", "4e", 0.2088, 0.0232, 0.8212], ["O", "4e", 0.2326, 0.5732, 0.5968], ["O", "4e", 0.4098, 0.249, 0.546]], "relaxed_in": "r²SCAN", "starting_structure": "a calculated one from the Materials Project", "slab": {"atoms": 108, "thickness_A": 29.7, "surface_cell": {"a": 6.39, "b": 10.87, "gamma": 90.0}}}, "ground_state": {"method": "r²SCAN", "program": "dft", "energy_above_hull_meV_per_atom": 0, "magnetic_order": "none"}, "notes_on_the_results": {"notes": ["The slab's lowest empty level lies 0.9 eV below the crystal's conduction band. It isn't counted as a state of the face, since it is bound by under 0.7 eV, if at all, and so probably spreads into the vacuum.", "Another cut of this face gives 0.32 J/m²."]}, "run_times": {"this_property": ["The learned potential PET-OMat, first guess at the structure, which DFT may not use (36 atoms): 9 s on 4 vCPUs (AMD EPYC).", "The learned potential PET-OMat, screening and relaxations of candidate slabs, 4 runs: from 2.1 min (at most 128 atoms, 1 face) to 12 min (at most 128 atoms, 13 faces) on 16 vCPUs, summing to 26 min.", "r²SCAN relaxation in a fixed cell, 9 runs (6 k-points, cell with vacuum): from 24 s (72 atoms, 6 steps) to 78 s (72 atoms, 7 steps) on 16 vCPUs, summing to 7.0 min.", "r²SCAN single point, 16 runs: from 7 s (36 atoms, 24 k-points) to 77 s (108 atoms, 8 k-points, cell with vacuum) on 16 vCPUs, summing to 8.4 min.", "r²SCAN single point with band energies, 4 runs (108 atoms, 8 k-points, cell with vacuum): from 77 s (bands at 14 k-points) to 1.8 min (bands at 17 k-points) on 16 vCPUs (AMD EPYC), summing to 6.1 min.", "r²SCAN single point with band energies, 2 runs (36 atoms, 12 k-points, bands at 1 k-point): 26 to 41 s each on 4 vCPUs (Intel Xeon).", "HSE06 single point with band energies (36 atoms, 12 k-points, bands at 1 k-point): 69 s on 32 vCPUs (Intel Xeon).", "HSE06 single point, 4 runs (72 atoms, 4 k-points, cell with vacuum): 73 s to 5.8 min each on 16 vCPUs, summing to 10 min.", "Together these used 16 vCPU-hours.", "These runs were for 5 cuts of its faces together."]}}